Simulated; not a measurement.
{"formula": "TbPdAl", "space_group": "P-62m", "property": "electric field gradients and quadrupole couplings", "method": {"name": "r²SCAN", "program": "our DFT code", "known_error": "In our tests on 74 crystals, 83 quadrupole couplings of various elements lay typically 10% from the measured ones, and within 25% four times in five, though small ones can be far off."}, "notes": ["The gradients are for atoms at rest. Vzz is the tensor's principal value of largest size. A coupling is the size of eQVzz/h, for the isotope's tabulated quadrupole moment Q (Stone, IAEA, INDC(NDS)-0833, 2021). A site's number counts its element's sites in the structure's order.", "In our tests on five metals of lanthanides with 4f in the core, each relaxed in both codes, our DFT code's and VASP's gradients at atoms other than the lanthanide and Pt differed by up to a quarter, and small ones and their asymmetries by more.", "Any hyperfine field from the 4f moments of Tb is left out.", "The remaining notes are on the crystal's structure and ground state.", "A real form can lie above another if it is made at high pressure or temperature. DFT can also misrank two forms, as r²SCAN puts rutile above anatase, and hcp Co above bcc.", "Tb is calculated as trivalent, with its 4f electrons held in the core, so their moment and levels are left out. Its PAW file is pslibrary's, regenerated with an added f projector that was set by agreement with VASP."], "caution": "Some of these results are doubtful; see the notes after them.", "structure": {"cell": {"a": 7.062, "c": 4.131}, "sites": [["Tb", "3f", 0.4172, 0, 0], ["Pd", "1a", 0, 0, 0], ["Pd", "2d", "1/3", "2/3", 0.5], ["Al", "3g", 0.7671, 0, 0.5]], "relaxed_in": "r²SCAN", "starting_structure": "a calculated one from the Materials Project"}, "values": {"sites": {"Tb": {"Vzz_1e21_V_per_m2": null}, "Pd1": {"Vzz_1e21_V_per_m2": -6.58, "asymmetry": 0.0, "isotope": "105Pd", "quadrupole_coupling_size_MHz": 105, "highest_NQR_line_MHz": 31.5}, "Pd2": {"Vzz_1e21_V_per_m2": 13.2, "asymmetry": 0.0, "isotope": "105Pd", "quadrupole_coupling_size_MHz": 211, "highest_NQR_line_MHz": 63.2}, "Al": {"Vzz_1e21_V_per_m2": -1.1, "asymmetry": 0.3, "Vzz_axis": "along c", "isotope": "27Al", "quadrupole_coupling_size_MHz": 3.91, "highest_NQR_line_MHz": 1.15}}}, "ground_state": {"method": "r²SCAN", "program": "our DFT code", "energy_above_hull_meV_per_atom": 11, "magnetic_order_without_4f_moments": "none"}, "notes_on_the_results": {"notes": ["In 10²¹ V/m², Vzz comes out as −6.74 (asymmetry 0.95) at Tb. That isn't given as a value, since the 4f electrons are frozen as a round shell, which leaves out their own gradient.", "By Löwdin's projections, Al's p orbital along the axis of Vzz holds 0.86 electrons, and the two across it 0.77 each on average. These counts move charge from anions to cations, so they compare only between sites with like neighbours, and to about 0.03 electron. In our tests an imbalance of under 0.2 electron followed the gradient poorly.", "The gradient at Pd1 and Pd2 is what is left of large parts that cancel. In our repeats of gradients over 0.3 × 10²¹ V/m² that passed our other checks, our DFT code's and VASP's sizes differed by over a quarter at 3 of 36 sites of Pd and 12 of 55 of Pt.", "At Pd1 and Pd2, a coarser mesh of k-points may change the gradient by up to a quarter, or by 0.04 × 10²¹ V/m² where it is small.", "Where the asymmetry is near 1, Vzz's sign and axis say little.", "The remaining notes are on the crystal's structure and ground state.", "The crystal lies 11 meV per atom above another structure of this formula, one from the Materials Project in space group Pnma."]}, "run_times": {"this_property": ["Our DFT code, r²SCAN single point with electric field gradients (9 atoms, 2,880 k-points): 19 s on 16 vCPUs (AMD EPYC).", "Our DFT code, r²SCAN single point with electric field gradients (9 atoms, 1,296 k-points): 36 s on 4 vCPUs (AMD EPYC).", "Our DFT code, r²SCAN single point (9 atoms, 588 k-points): 23 s on 4 vCPUs (AMD EPYC).", "Together these used 9.0 vCPU-minutes."]}}